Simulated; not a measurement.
{"formula": "La6PtIn2", "space_group": "P-62m", "property": "relaxed structure and formation energy", "method": {"name": "r²SCAN", "program": "dft", "known_error": "On alloys and other crystals with few anions or none in our tests, it missed measured formation enthalpies by 0.05 eV per atom and volumes by 1.5% on average. Its competing phases and elements may have used any of our builds. Put on one zero, their energies agreed within 0.13 meV per atom in nine of ten, but about one magnetic run in fifty ended in another state."}, "notes": ["A learned potential took the relaxation's first steps, and DFT finished it. No distortion of lower symmetry was looked for, except any that an order of spins or orbitals brings, so the crystal may be unstable against one.", "The values with spin–orbit coupling rest on a further run, with no atom moved and the spins started along c. All the others leave it out.", "The hull is built from a list of measured and predicted phases of these elements, in the same method. Most of those were relaxed by a learned potential and then loosely by DFT, which in a few left the potential's cell as it was.", "In our tests the cohesive energies of 22 transition metals missed by 0.4 eV per atom on average, and a compound carries its elements' errors in proportion.", "The states at the Fermi level are averaged over about 0.1 eV.", "A label such as La1 counts that element's sites, in the structure's order.", "The formation energy is relative to double hcp La, fcc Pt and tetragonal In.", "Our list of phases has no other structure of this formula, so none was compared.", "r²SCAN can give a metal moments that are too large, or that the real one lacks, and can choose the wrong order."], "caution": "Some of these results are doubtful; see the notes after them.", "structure": {"cell": {"a": 9.185, "c": 3.994}, "sites": [["La", "3f", 0.403, 0, 0], ["La", "3g", 0.7588, 0, 0.5], ["Pt", "1a", 0, 0, 0], ["In", "2d", "1/3", "2/3", 0.5]], "relaxed_in": "r²SCAN", "before_relaxation": {"source": "a calculated one from the Alexandria database", "space_group": "P-62m", "cell": {"a": 9.123, "c": 3.959}, "sites": [["La", "3f", 0.3993, 0, 0], ["La", "3g", 0.7543, 0, 0.5], ["Pt", "1a", 0, 0, 0], ["In", "2d", "1/3", "2/3", 0.5]]}}, "values": {"formation_energy_eV_per_atom": -0.614, "energy_above_hull_meV_per_atom": 26, "cohesive_energy_eV_per_atom": 4.4, "band_gap_eV": 0.0, "states_at_fermi_level_per_eV_per_atom": 0.86, "unenhanced_sommerfeld_coefficient_mJ_per_K2_per_mol_of_atoms": 2.03, "density_g_per_cm3": 7.16, "volume_Å3_per_atom": 32.42, "magnetic_order": "ferrimagnetic", "kind_of_order_is_decided_in_this_method": false, "net_moment_μB_per_formula_unit": 0.91, "formation_energy_with_spin_orbit_eV_per_atom": -0.612, "band_gap_with_spin_orbit_eV": 0.0, "dimensions_of_bonding": 3, "is_polar": false, "nearest_neighbours_Å": {"La–Pt": 2.98, "La–In": 3.44}, "neighbours": {"La1": "4 In at 3.44 Å, 1 Pt at 3.70 Å and 8 La (4 at 3.79, 2 at 3.83 and 2 at 3.99 Å)", "La2": "2 Pt at 2.98 Å (84° apart), 2 In at 3.56 Å and 10 La at 3.79 to 3.99 Å", "Pt": "9 La (6 at 2.98 and 3 at 3.70 Å)", "In": "9 La (6 at 3.44 and 3 at 3.56 Å)"}, "shortest_distances_of_other_pairs_Å": {"Pt–Pt": 3.99, "In–In": 3.99}, "lowest_mixture_of_other_formulas": [{"formula": "La5In3", "space_group": "I4/mcm", "share_of_atoms": 0.518, "formation_energy_eV_per_atom": -0.547, "structure_is_by_analogy": true}, {"formula": "La7Pt3", "space_group": "P6_3mc", "share_of_atoms": 0.37, "formation_energy_eV_per_atom": -0.844, "structure_is_from": "the Materials Project"}, {"formula": "La3In", "space_group": "P6_3/mmc", "share_of_atoms": 0.111, "formation_energy_eV_per_atom": -0.392, "structure_is_by_analogy": true}], "energy_above_that_mixture_meV_per_atom": 26}, "notes_on_the_results": {"notes": ["The La₃In in the mixture lies 6 meV per atom below a measured form, which is in space group Pm-3m (COD 1538828).", "The magnetic order is undecided, since the lowest states are too close to rank with confidence.", "In its magnetic order, a distortion shifts atoms by up to 0.03 Å, which is averaged out in the structure that is given.", "Its states at the Fermi level have no value with spin–orbit coupling, since the ground state and the further runs with it and without it don't all have the same net moment, which may or may not be the coupling's doing."]}, "run_times": {"relaxation_and_ground_state": ["The learned potential PET-MAD, first guess at the structure, which DFT may not use (9 atoms): 10 s on 4 vCPUs (Intel Xeon).", "r²SCAN single point, 12 runs (9 atoms): from 15 s (144 k-points, light settings) to 2.0 min (160 k-points, spin-polarised, light settings) on 4 vCPUs (Intel Xeon), summing to 11 min.", "r²SCAN single point, 18 runs (spin-polarised, light settings): from 24 s to 3.9 min (both of those: 18 atoms, 80 k-points) on 16 vCPUs, summing to 25 min.", "r²SCAN relaxation, 12 runs: from 12 s (9 atoms, 225 k-points, 5 steps) to 9.2 min (18 atoms, 234 k-points, spin-polarised, 4 steps) on 16 vCPUs, summing to 34 min.", "r²SCAN single point with band energies (18 atoms, 234 k-points, bands at 108 k-points, spin-polarised): 11 min on 16 vCPUs (Intel Xeon).", "r²SCAN single point with density of states (18 atoms, 32 k-points, 256-point k-mesh for the density of states, spin-polarised): 91 s on 16 vCPUs (AMD EPYC).", "r²SCAN+SOC single point with density of states (18 atoms, 32 k-points, 256-point k-mesh for the density of states): 4.2 min on 16 vCPUs (AMD EPYC).", "Together these used 21 vCPU-hours."]}}